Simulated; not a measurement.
{"formula": "LaCuAl3", "space_group": "I4mm", "property": "surface energy and work function", "of": {"face": "(1 0 1)", "terminations": ["Al, with Cu at 0.46 Å beneath it as cut", "La, with Al at 0.99 Å and Al at 1.62 Å beneath it as cut"]}, "method": {"name": "r²SCAN on a slab", "program": "dft", "known_error": "In our r²SCAN tests, work functions were 0.2 eV too low on average and up to 0.7 (37 faces of 16 crystals), and five elements' mean surface energies within 21% of measurement; compounds' are untested."}, "notes": ["The surface stress is rough: in our test on one face of a metal, it went from 0.8 to 1.9 N/m with the mesh and the thickness.", "The cut breaks 24.4 La–Al (3.19 to 3.42 Å), 12.2 Al–Al (2.72 to 3.03 Å), 8.1 La–Cu (3.35 Å) and 4.1 Cu–Al (2.47 Å) bonds per nm², for the two new faces together.", "The slab's two sides differ, so its energy and stress are their means, and any pair of numbers is in the order of the terminations.", "The slab is bare and stoichiometric. A learned potential (PET-OMat) chose its cut and starting positions, from which r²SCAN relaxed it, with its middle held. A reconstruction may have been missed, and no other thickness was tried."], "values": {"mean_surface_energy_J_per_m2": 1.55, "work_function_eV": [4.57, 2.24], "mean_tensile_surface_stress_averaged_over_directions_N_per_m": 0.5, "outer_atoms_move_out_from_slab_middle_A": [{"Al": -0.16}, {"La": -0.2}]}, "structure": {"cell": {"a": 4.286, "c": 10.669}, "sites": [["La", "2a", 0, 0, 0], ["Cu", "2a", 0, 0, 0.3655], ["Al", "2a", 0, 0, 0.5937], ["Al", "4b", 0, 0.5, 0.25]], "relaxed_in": "r²SCAN", "starting_structure": "a calculated one from the Materials Project", "slab": {"atoms": 20, "thickness_A": 15.9, "surface_cell": {"a": 4.29, "b": 6.14, "gamma": 110.4}}}, "ground_state": {"method": "r²SCAN", "program": "dft", "energy_above_hull_meV_per_atom": 0, "magnetic_order": "none"}, "notes_on_the_results": {"notes": ["Another cut of this face gives 1.49 J/m², as the mean of its two sides."]}, "run_times": {"this_property": ["The learned potential PET-OMat, first guess at the structure, which DFT may not use (5 atoms): 9 s on 4 vCPUs (Intel Xeon).", "The learned potential PET-OMat, screening and relaxations of candidate slabs, 3 runs (at most 112 atoms): from 30 s (1 face) to 1.8 min (12 faces) on 16 vCPUs, summing to 2.9 min.", "r²SCAN relaxation in a fixed cell (30 atoms, 36 k-points, cell with vacuum, 5 steps): 1.8 min on 4 vCPUs (Intel Xeon 6975P-C).", "r²SCAN relaxation in a fixed cell, 3 runs (cell with vacuum): from 10 s (15 atoms, 81 k-points, 5 steps) to 41 s (40 atoms, 36 k-points, 4 steps) on 16 vCPUs (AMD EPYC), summing to 77 s.", "r²SCAN single point, 4 runs: from 24 s (20 atoms, 169 k-points, cell with vacuum) to 46 s (30 atoms, 81 k-points, cell with vacuum) on 16 vCPUs, summing to 2.4 min.", "r²SCAN single point, 4 runs: from 25 s (5 atoms, 13×13×13 k-mesh) to 2.2 min (5 atoms, 2,025 k-points) on 4 vCPUs (Intel Xeon), summing to 5.5 min.", "Together these used 2.2 vCPU-hours.", "These runs were for 4 cuts of its faces together."]}}